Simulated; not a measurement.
{"formula": "Tl3AgTe2", "space_group": "P2_1/c", "property": "band gap", "method": {"name": "HSE06, without phonons or spin–orbit coupling, but for the values that name the coupling", "program": "dft", "known_error": "In our tests on 56 compounds of Tl, Pb or Bi, HSE06 without spin–orbit coupling missed the measured gap by 0.5 eV on average, and was usually too wide."}, "notes": ["HSE06's band edges were sought on its k-mesh, at points where the ground state's bands lie at or near their edges, and where its own levels pointed to a narrower gap. So a place that symmetry doesn't fix is usually taken from those bands, and is only rough.", "The change that spin–orbit coupling makes to the gap is from HSE06 made self-consistent with it.", "HSE06's band edges weren't searched for again with the coupling, so its gap with that may really be narrower.", "In our tests on 16 gaps under 4 eV, HSE06 with the coupling was 0.2 eV narrower than measured on average, and it can be 1 eV narrower in an ionic crystal.", "Coordinates of k are in the reciprocal axes of the conventional cell."], "caution": "The crystal's structure or ground state is in some doubt; see the notes after the results.", "values": {"band_gap_eV": 0.9, "gap_type": "indirect", "valence_top_at": "near k = (0.47, 0.39, 0)", "conduction_bottom_at": "zone-boundary point k = (0.5, 0, 0)", "least_direct_gap_eV": 1.14, "least_direct_gap_at": "zone-boundary point k = (0.5, 0, 0)", "band_gap_with_spin_orbit_eV": 0.71, "least_direct_gap_with_spin_orbit_eV": 0.84}, "structure": {"cell": {"a": 11.106, "b": 7.473, "c": 9.857, "beta": 116.29}, "sites": [["Tl", "4e", 0.0872, 0.2126, 0.1676], ["Tl", "4e", 0.2643, 0.0087, 0.5354], ["Tl", "4e", 0.2879, 0.0144, 0.9871], ["Ag", "4e", 0.4046, 0.6661, 0.8235], ["Te", "4e", 0.1251, 0.7316, 0.6897], ["Te", "4e", 0.4629, 0.2295, 0.3547]], "relaxed_in": "r²SCAN+rVV10", "starting_structure": "a measured one from the Crystallography Open Database"}, "ground_state": {"method": "r²SCAN+rVV10", "program": "dft", "energy_above_hull_meV_per_atom": 0, "band_gap_eV": 0.75, "band_gap_with_spin_orbit_eV": 0.58, "magnetic_order": "none"}, "notes_on_the_results": {"notes": ["The remaining notes are on the crystal's structure and ground state.", "The ground state's band edges weren't searched for again with spin–orbit coupling, so its gap with that may be too wide."]}, "run_times": {"this_property": ["HSE06 single point with band energies (24 atoms, 20 k-points, bands at 9 k-points): 68 s on 32 vCPUs (AMD EPYC).", "HSE06 single point with band energies (24 atoms, 9 k-points, bands at 2 k-points): 72 s on 16 vCPUs (Intel Xeon).", "HSE06 single point (24 atoms, 20 k-points): 2.9 min on 32 vCPUs (AMD EPYC).", "HSE06+SOC single point with band energies (24 atoms, 9 k-points, bands at 2 k-points): 3.3 min on 32 vCPUs (AMD EPYC).", "Together these used 4.2 vCPU-hours."]}}